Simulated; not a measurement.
{"material": "amorphous Ti₄₄Si₂₉Ta₂₇ oxide", "family": "optical oxide films and glasses", "design": {"base": "Ti", "second": "Si", "second_percent": 29, "third": "Ta", "third_percent": 27, "fourth": null, "fourth_percent": 0}, "nominal_atomic_percent": {"O": 68.1, "Si": 9.25, "Ta": 8.61, "Ti": 14.04}, "method": "One cell of this glass, which learned potentials quenched from the melt and DFT then relaxed. One cell's values scatter about the glass's. Springs kept the hot anions from pairing. So fast a quench leaves more disorder than a real glass has, and the composition may really crystallise or unmix. VASP then calculated the cells in r²SCAN+rVV10 at one k-point, without spin. A cell counts as relaxed if no force is over 0.15 eV/Å. A learned potential proposes how the ions follow a strain or a field, and directions in which it slides are pinned. That can leave one cell's modulus a fifth too high. The moduli are Voigt's averages, an upper bound. Neighbours are counted within 1.32 times the cation's usual distance to its three nearest anions, and their means are over the cations. The mean bond length averages each kind of bond's median. The formation energy is from the elements' crystals and molecules, whose runs had their own cutoff and k-meshes, with no correction. The electrons' responses are plain r²SCAN's. The spectrum is of independent electrons on a finer mesh, with the empty bands raised by HSE06's shift. Tauc's line is fitted where α is 30,000 to 200,000 per cm, and no gap is given where it ends well below the cells' lowest transitions. The index is at 633 nm, from ε∞ in a finite field, with that spectrum's dispersion.", "check_against_measurements": {"summary": "Against measurements on dense films and bulk glasses of oxides and oxynitrides, this method's mean error, and its root-mean-square error in a change, were: density 1% low and 5% (45 cases); Young's modulus 18% low and 21% (29 cases); index 1% high and 3% (34 cases); dielectric constant κ 3% low and 37% (76 cases); Tauc gap 13% low and 23% (31 cases, and 1 with no value). Over amorphous materials of all sorts, they were 1% high and 2% for 50 bond lengths, and 1% high and 13% for 53 coordination numbers. No formation energy or thermal conductivity was compared.", "properties": {"density": {"bar": "met", "least_change_taken_as_resolved": "12%"}, "Young's modulus": {"bar": "missed, with an error in a change of 21% (23% among films), against a bar of 11% and 64% for predicting no change", "least_change_taken_as_resolved": "26%"}, "refractive index": {"bar": "missed, with an error in a change of 4.1% among films, against a bar of 3.5% and 19% for predicting no change", "least_change_taken_as_resolved": "7%"}, "dielectric constant κ": {"bar": "missed, with an error in a change of 37% (45% among films), against a bar of 15% and 90% for predicting no change", "least_change_taken_as_resolved": "57%"}, "Tauc gap": {"bar": "missed, with an error in a change of 23%, against a bar of 9% and 39% for predicting no change", "least_change_taken_as_resolved": "26%"}, "mean bond length": {"bar": "missed, with an error in a change of 2.7% among films, against a bar of 2% and 22% for predicting no change", "least_change_taken_as_resolved": "4%"}, "mean coordination number": {"bar": "missed, with an error in a change of 13% (15% among films), against a bar of 10% and 69% for predicting no change", "least_change_taken_as_resolved": "17%"}}}, "atoms_in_the_cell": {"O": 71, "Si": 9, "Ta": 10, "Ti": 14}, "density_g_per_cm3": 4.745, "youngs_modulus_gpa": 92.04, "mean_coordination": 5.0, "mean_bond_length_angstrom": 1.85, "formation_energy_ev_per_atom": -3.097, "bulk_modulus_gpa": 60.189, "shear_modulus_gpa": 36.96, "failures": [], "structure_from_the_learned_potential": {"cubic_cell_side_angstrom": 11.095, "positions_angstrom": {"O": [[7.219, 8.338, 10.978], [3.786, 0.699, 7.212], [4.708, 10.278, 5.14], [0.961, 0.293, 7.112], [4.414, 1.067, 2.916], [6.318, 3.25, 3.345], [8.102, 3.133, 0.928], [5.61, 1.701, 5.358], [7.916, 7.135, 8.772], [0.685, 2.108, 2.268], [3.328, 8.867, 3.438], [10.134, 5.156, 4.538], [8.093, 8.161, 2.328], [5.251, 3.655, 10.602], [5.346, 0.612, 9.492], [9.759, 4.219, 9.934], [2.986, 8.668, 11.063], [10.04, 4.681, 1.754], [1.289, 4.685, 2.304], [10.799, 9.389, 10.696], [3.002, 6.744, 8.876], [4.982, 8.941, 9.294], [3.001, 6.803, 1.981], [4.02, 7.135, 5.732], [5.882, 9.634, 2.232], [4.591, 4.347, 7.327], [2.85, 10.704, 9.325], [1.078, 8.804, 8.374], [8.147, 0.893, 5.78], [2.237, 5.425, 6.803], [8.145, 6.195, 6.228], [3.5, 2.388, 8.913], [7.1, 9.257, 4.553], [5.806, 7.226, 3.278], [6.419, 10.424, 7.208], [5.82, 6.583, 7.712], [6.371, 1.218, 0.665], [7.604, 4.56, 8.234], [0.971, 6.949, 10.506], [7.563, 5.892, 0.911], [9.595, 11.037, 8.608], [3.091, 5.181, 10.94], [6.457, 2.369, 7.572], [5.401, 6.3, 10.407], [0.941, 3.583, 4.815], [9.919, 9.931, 6.247], [0.069, 7.319, 6.206], [8.065, 3.684, 5.533], [9.002, 0.688, 0.222], [10.694, 1.523, 5.392], [4.891, 5.068, 1.666], [7.095, 0.619, 3.521], [2.1, 0.909, 4.249], [9.252, 2.667, 3.374], [7.722, 5.494, 3.713], [0.616, 8.182, 1.69], [1.239, 2.653, 7.554], [3.177, 3.169, 2.903], [4.561, 4.838, 4.19], [10.653, 4.817, 7.159], [9.624, 7.15, 0.358], [2.148, 10.591, 1.822], [1.644, 9.291, 5.447], [3.368, 2.785, 5.631], [3.576, 9.141, 7.353], [1.887, 6.096, 4.308], [0.611, 1.16, 9.832], [3.27, 1.659, 0.564], [7.644, 2.248, 9.689], [9.297, 2.452, 7.753], [1.229, 4.642, 9.302]], "Si": [[8.558, 5.165, 5.037], [7.804, 2.961, 8.265], [8.095, 7.43, 0.881], [11.033, 7.915, 0.225], [2.032, 5.845, 9.935], [7.402, 6.071, 7.668], [4.695, 5.069, 0.067], [6.726, 8.539, 3.126], [7.814, 1.788, 0.105]], "Ta": [[2.419, 1.277, 2.304], [4.633, 2.455, 7.11], [0.723, 5.624, 5.736], [10.942, 3.662, 3.053], [2.797, 8.812, 9.126], [6.481, 10.866, 5.385], [2.452, 8.592, 1.767], [3.46, 8.867, 5.305], [1.447, 1.913, 5.688], [9.751, 0.651, 6.774]], "Ti": [[2.841, 5.273, 2.952], [0.36, 9.048, 6.676], [5.904, 0.336, 2.217], [4.57, 2.879, 4.037], [1.929, 1.103, 8.585], [10.296, 11.087, 10.219], [10.924, 3.79, 8.529], [7.752, 2.409, 4.269], [5.994, 5.388, 3.125], [6.267, 7.624, 9.576], [8.909, 4.65, 0.405], [3.953, 6.024, 7.218], [4.524, 2.001, 10.432], [4.884, 10.565, 8.236]]}}, "structure_relaxed_by_dft": {"cubic_cell_side_angstrom": 11.062, "positions_angstrom": {"O": [[8.065, 8.612, 10.849], [2.699, 0.956, 6.9], [5.006, 10.022, 6.131], [0.3, 10.989, 7.702], [4.471, 1.157, 2.8], [6.28, 3.218, 3.472], [7.649, 3.159, 0.776], [5.315, 1.321, 5.188], [7.817, 7.012, 8.415], [0.723, 2.152, 2.061], [3.57, 9.086, 3.852], [10.183, 5.183, 4.317], [7.921, 8.152, 2.344], [5.096, 3.591, 10.37], [4.962, 0.712, 8.675], [9.536, 3.972, 9.803], [3.482, 8.682, 0.035], [9.959, 4.529, 1.494], [1.303, 4.818, 2.148], [11.006, 9.565, 10.988], [2.988, 6.705, 8.887], [5.99, 9.04, 9.301], [3.408, 6.839, 2.195], [3.563, 7.232, 6.008], [5.508, 9.381, 2.067], [4.251, 4.14, 7.753], [2.334, 10.687, 9.583], [0.943, 8.558, 8.474], [8.256, 0.89, 5.314], [2.151, 5.225, 6.782], [8.106, 6.119, 5.944], [3.129, 2.269, 8.948], [6.812, 9.306, 4.383], [5.767, 7.074, 3.404], [7.131, 10.723, 7.121], [5.683, 6.239, 7.12], [6.036, 1.063, 0.348], [7.525, 4.48, 8.022], [1.284, 7.235, 10.675], [7.909, 6.223, 0.341], [9.178, 10.869, 8.843], [3.193, 5.267, 11.006], [6.187, 2.465, 7.181], [5.547, 6.272, 10.148], [0.88, 3.506, 4.726], [9.611, 9.647, 6.363], [0.13, 7.29, 6.153], [8.215, 3.627, 5.281], [8.699, 0.772, 0.3], [10.78, 1.11, 5.634], [5.364, 5.05, 1.433], [6.987, 0.591, 3.195], [2.104, 0.997, 4.122], [9.395, 2.574, 3.15], [7.806, 5.385, 3.379], [1.302, 8.421, 1.923], [0.852, 2.579, 7.578], [3.181, 3.199, 2.83], [4.479, 4.821, 4.11], [10.487, 4.803, 7.093], [10.119, 7.375, 1.115], [2.668, 10.623, 1.787], [1.623, 9.539, 5.833], [3.417, 2.927, 5.617], [3.733, 9.151, 7.922], [1.842, 6.077, 4.287], [0.186, 1.346, 9.951], [3.22, 1.794, 0.472], [7.278, 2.163, 9.463], [8.943, 2.22, 7.553], [1.051, 4.839, 9.469]], "Si": [[8.599, 5.126, 4.762], [7.52, 2.867, 8.017], [8.54, 7.613, 0.963], [0.358, 8.176, 0.638], [2.076, 5.916, 10.037], [7.254, 5.923, 7.325], [4.819, 5.084, 10.973], [6.502, 8.437, 3.061], [7.494, 1.783, 10.999]], "Ta": [[2.455, 1.375, 2.23], [4.262, 2.317, 7.248], [0.668, 5.568, 5.725], [11.01, 3.721, 2.863], [2.582, 8.851, 9.373], [6.569, 10.963, 5.271], [3.167, 8.716, 1.946], [3.405, 9.001, 5.701], [1.418, 1.859, 5.653], [9.492, 0.385, 6.97]], "Ti": [[2.838, 5.322, 3.026], [0.209, 9.001, 6.851], [5.745, 0.218, 2.012], [4.543, 2.816, 4.045], [1.493, 1.013, 8.664], [10.047, 0.015, 10.353], [10.887, 3.852, 8.507], [7.934, 2.326, 4.047], [5.989, 5.261, 3.098], [6.889, 7.542, 9.844], [8.742, 4.511, 0.24], [3.843, 5.87, 7.342], [4.398, 1.934, 10.263], [5.52, 10.184, 8.037]]}}, "run_times": ["melt and quench on the learned potential PET-MAD-S 1.6 (with VASP's single points, to correct its pressure), 6 runs (97 to 104 atoms): 5,312 to 11,431 s each on 4 vCPUs (AMD EPYC).", "r²SCAN+rVV10 relaxation in VASP, 6 runs (97 to 104 atoms): 574 to 7,866 s each on 16 vCPUs (AMD EPYC, Intel Xeon).", "r²SCAN response to a field in VASP, 4 runs (97 to 104 atoms): 1,781 to 2,613 s each on 16 vCPUs (AMD EPYC).", "r²SCAN+rVV10 force constants in VASP, 4 runs (97 to 104 atoms): 523 to 1,175 s each on 16 vCPUs (AMD EPYC, Intel Xeon).", "r²SCAN+rVV10 elastic constants in VASP, 5 runs (97 to 104 atoms): 698 to 1,655 s each on 16 vCPUs (AMD EPYC, Intel Xeon).", "HSE06 levels in VASP, 4 runs (97 to 104 atoms): 246 to 472 s each on 16 vCPUs (AMD EPYC).", "r²SCAN optical spectrum in VASP, 4 runs (97 to 104 atoms): 477 to 809 s each on 16 vCPUs (AMD EPYC, Intel Xeon).", "r²SCAN+rVV10 elastic constants in VASP, with no result: 1,464 s on 16 vCPUs (AMD EPYC)."]}